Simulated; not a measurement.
{"formula": "Hf3Fe2Ni", "space_group": "P4/mmm", "property": "magnetic ground state among collinear orders", "method": {"name": "r²SCAN", "program": "dft", "known_error": "On metals of V to Ni other than oxides and halides in our tests, it told rightly whether a magnet has a net moment or is an antiferromagnet in 82 of 96, made strong magnets' net moments 14% too large on average, and gave moments to 13 of 22 that have no magnetic order. Its competing phases and elements may have used any of our builds. Put on one zero, their energies agreed within 0.13 meV per atom in nine of ten, but about one magnetic run in fifty ended in another state."}, "notes": ["The moments are spins alone, and a site's is that within a sphere whose radius is about 0.4 of its atom's shortest bond.", "A label such as Hf1 counts that element's sites, in the structure's order.", "The values with spin–orbit coupling rest on a further run, with no atom moved and the spins started along c. All the others leave it out.", "The polarisation is averaged over about 0.1 eV.", "Moments that are too large can reverse the polarisation's sign, as they do in iron.", "r²SCAN puts the magnetic metals Cr, Fe and Co too low in energy beside many of their compounds, so one that has been made can seem unstable, most of all where that element is among its competing phases.", "In our tests r²SCAN made most magnetic metals' net moments too large, a few by over half. A weak moment can be several times too large, and even a large one may not be real."], "caution": "Some of these results are doubtful; see the notes after them.", "values": {"magnetic_order": "ferromagnetic", "kind_of_order_is_decided_in_this_method": true, "net_moment_μB_per_formula_unit": 1.43, "magnetisation_T": 0.18, "site_moments_μB": {"Hf1": -0.33, "Hf2": -0.18, "Fe": 1.33, "Ni": 0.27}, "spin_polarisation_at_fermi_level_percent": 29, "with_spin_orbit": {"sizes_of_spin_moments_μB": {"Hf": {"from": 0.18, "to": 0.33}, "Fe": 1.39, "Ni": 0.19}, "net_spin_moment_μB_per_formula_unit": 1.51}, "without_it_on_the_same_k_points": {"sizes_of_spin_moments_μB": {"Hf": {"from": 0.18, "to": 0.33}, "Fe": 1.4, "Ni": 0.21}, "net_spin_moment_μB_per_formula_unit": 1.57}, "list_of_orders": [{"order": "parallel spins", "energy_meV_per_magnetic_atom": 0}, {"order": "spins opposed in none of the Fe–Fe pairs at 3.16 Å, all at 3.22 Å and none at 6.21 Å", "energy_meV_per_magnetic_atom": 29}, {"order": "spins opposed in 1/4 of the Fe–Fe pairs at 3.16 Å, none at 3.22 Å and none at 6.21 Å", "energy_meV_per_magnetic_atom": 31}, {"order": "spins opposed in none of the Fe–Fe pairs at 3.16 Å, none at 3.22 Å and all at 6.21 Å (no moment on Ni)", "energy_meV_per_magnetic_atom": 33}]}, "structure": {"cell": {"a": 3.164, "c": 9.422}, "sites": [["Hf", "1a", 0, 0, 0], ["Hf", "2g", 0, 0, 0.3297], ["Fe", "2h", 0.5, 0.5, 0.1707], ["Ni", "1d", 0.5, 0.5, 0.5]], "relaxed_in": "r²SCAN", "starting_structure": "a calculated one from the Alexandria database"}, "ground_state": {"method": "r²SCAN", "program": "dft", "energy_above_hull_meV_per_atom": 64}, "notes_on_the_results": {"notes": ["By their coarse meshes of k-points, the list's energies can be several meV off.", "The opposed moments on Hf are too small to count in the order's name, and over 0.5 μB they would make it ferrimagnetic.", "This is the lowest state found from 20 collinear starts. The list's distances and energies, per Fe, are from rougher runs with fewer k-points, on the structure relaxed from parallel spins. With the two compared states relaxed and with the full k-points, the best other state of short period (spins opposed in half of the pairs at 3.16 Å, none at 3.22 Å and none at 6.21 Å) lies 24 meV per Fe higher. An order that turns over less often, as with two layers up and two down, or unevenly, as with one spin in four, lies closer to parallel spins, at +22 meV per Fe with the full k-points, but isn't counted as the best other state. The list leaves out further states, from +36 up."]}}